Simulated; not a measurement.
{"formula": "K2BeSnS4", "space_group": "I-4", "property": "band gap", "method": {"name": "HSE06, without phonons or spin–orbit coupling, but for the values that name the coupling", "program": "dft", "known_error": "In our tests on 150 semiconductors to which it gave 1 to 4 eV, HSE06 missed the measured gap by 0.3 eV on average, and was up to about 1 eV too narrow in ionic ones."}, "notes": ["The change that spin–orbit coupling makes to the gap is from HSE06 made self-consistent with it."], "structure": {"cell": {"a": 6.884, "c": 8.227}, "sites": [["K", "2a", 0, 0, 0], ["K", "2c", 0, 0.5, 0.25], ["Be", "2b", 0, 0, 0.5], ["Sn", "2d", 0, 0.5, 0.75], ["S", "8g", 0.1538, 0.2351, 0.6081]], "relaxed_in": "r²SCAN+rVV10", "starting_structure": "a calculated one from the Alexandria database"}, "values": {"band_gap_eV": 3.45, "gap_type": "direct", "valence_top_at": "Γ", "conduction_bottom_at": "Γ", "least_direct_gap_eV": 3.45, "band_gap_with_spin_orbit_eV": 3.45, "least_direct_gap_with_spin_orbit_eV": 3.45}, "ground_state": {"method": "r²SCAN+rVV10", "program": "dft", "energy_above_hull_meV_per_atom": 28, "band_gap_eV": 2.87, "band_gap_with_spin_orbit_eV": 2.87, "magnetic_order": "none"}, "run_times": {"this_property": ["HSE06 single point, 2 runs (8 atoms): 6 s (16 k-points) and 12 s (4×4×4 k-mesh) on 16 vCPUs (Intel Xeon).", "HSE06+SOC single point (8 atoms, 16 k-points): 24 s on 16 vCPUs (Intel Xeon).", "Together these used 11 vCPU-minutes."]}}